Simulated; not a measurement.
{"formula": "Sr10MnRu4O20", "space_group": "I4/mmm", "property": "magnetic ground state among collinear orders", "method": {"name": "r²SCAN+U (U = 1.7 eV on Mn)", "program": "dft", "known_error": "On oxides and halides with a U in our tests, it told rightly whether a magnet has a net moment or is an antiferromagnet in 158 of 184, missed measured ordered moments by 0.3 μB on average, and gave an order to 10 of 11 that really have none. Its competing phases and elements may have used any of our builds. Put on one zero, their energies agreed within 0.13 meV per atom in nine of ten, but about one magnetic run in fifty ended in another state."}, "notes": ["The moments are spins alone, and a site's is that within a sphere whose radius is about 0.4 of its atom's shortest bond. That holds only a third to three quarters of a 4d or 5d ion's spin.", "A label such as Ru1 counts that element's sites, in the structure's order.", "Moments that are too large can reverse the polarisation's sign, as they do in iron."], "caution": "Some of these results are doubtful; see the notes after them.", "structure": {"cell": {"a": 3.876, "c": 63.222}, "sites": [["Sr", "4e", 0, 0, 0.069], ["Sr", "4e", 0, 0, 0.1285], ["Sr", "4e", 0, 0, 0.2708], ["Sr", "4e", 0, 0, 0.3298], ["Sr", "4e", 0, 0, 0.4726], ["Mn", "2a", 0, 0, 0], ["Ru", "4e", 0, 0, 0.1997], ["Ru", "4e", 0, 0, 0.401], ["O", "4c", 0, 0.5, 0], ["O", "4e", 0, 0, 0.0308], ["O", "4e", 0, 0, 0.1672], ["O", "4e", 0, 0, 0.2323], ["O", "4e", 0, 0, 0.3683], ["O", "4e", 0, 0, 0.433], ["O", "8g", 0, 0.5, 0.0992], ["O", "8g", 0, 0.5, 0.1997]], "relaxed_in": "r²SCAN+U (U = 1.7 eV on Mn)", "starting_structure": "a calculated one from the Materials Project"}, "values": {"magnetic_order": "ferrimagnetic", "kind_of_order_is_decided_in_this_method": false, "net_moment_μB_per_formula_unit": 0.74, "magnetisation_T": 0.018, "site_moments_μB": {"Mn": [2.84, -2.84], "Ru1": [1.08, -0.9], "Ru2": [1.13, -0.94], "O3": [0.05, -0.02], "O4": [0.04, -0.01], "O5": [0.05, -0.02], "O6": [0.07, -0.03], "O7": [0.19, 0.07, -0.21], "O8": {"from": -0.23, "to": 0.21}}, "spin_polarisation_at_fermi_level_percent": -5, "list_of_orders": [{"order": "parallel spins", "energy_meV_per_magnetic_atom": 0}, {"order": "Mn opposed to Ru (spins opposed in none of the Mn–Mn pairs at 3.89 Å, none of the Ru1–Ru1 pairs at 3.89 Å, none of the Ru2–Ru2 pairs at 3.89 Å, all of the Mn–Ru2 pairs at 6.83 Å, none of the Ru1–Ru1 pairs at 6.91 Å and none of the Ru1–Ru2 pairs at 6.91 Å)", "energy_meV_per_magnetic_atom": 0.2}, {"order": "spins opposed in none of the Mn–Mn pairs at 3.89 Å, none of the Ru1–Ru1 pairs at 3.89 Å, none of the Ru2–Ru2 pairs at 3.89 Å, half of the Mn–Ru2 pairs at 6.83 Å, none of the Ru1–Ru1 pairs at 6.91 Å and half of the Ru1–Ru2 pairs at 6.91 Å", "energy_meV_per_magnetic_atom": 0.3}, {"order": "the ground state's order (spins opposed in 1/4 of the Mn–Mn pairs at 3.89 Å, 1/4 of the Ru1–Ru1 pairs at 3.89 Å, 1/4 of the Ru2–Ru2 pairs at 3.89 Å, 1/4 of the Mn–Ru2 pairs at 6.83 Å, 1/4 of the Ru1–Ru1 pairs at 6.91 Å and 1/4 of the Ru1–Ru2 pairs at 6.91 Å)", "energy_meV_per_magnetic_atom": 8.5}, {"order": "spins opposed in all of the Mn–Mn pairs at 3.89 Å, all of the Ru1–Ru1 pairs at 3.89 Å, all of the Ru2–Ru2 pairs at 3.89 Å, half of the Mn–Ru2 pairs at 6.83 Å, half of the Ru1–Ru1 pairs at 6.91 Å and half of the Ru1–Ru2 pairs at 6.91 Å (0.8 μB on Ru)", "energy_meV_per_magnetic_atom": 133}]}, "ground_state": {"method": "r²SCAN+U", "program": "dft", "energy_above_hull_meV_per_atom": 6}, "notes_on_the_results": {"notes": ["By their coarse meshes of k-points, the list's energies can be several meV off.", "The polarisation is averaged over about 0.1 eV, and is negative since it favours the minority spin.", "The magnetic order is undecided, since the lowest states are too close to rank with confidence. One of them has a net moment of 7.3 μB per formula unit, and the values are for another. Spins are opposed in 1/4 of the Mn–Mn pairs at 3.88 Å and in 1/4 of the Ru1–Ru1 pairs at 3.88 Å. The pairs that O bridges at over 140° are Mn–O–Mn at 3.88 Å (180°), 1/4 opposed; and Ru–O–Ru at 3.88 Å (179 to 180°), 1/4 opposed.", "This is the lowest state found from 17 collinear starts. The list's distances and energies, per Mn or Ru atom, are from rougher runs with fewer k-points, on the structure relaxed from parallel spins. With the two compared states relaxed and with the full k-points, this state lies 2.6 meV per Mn or Ru atom below parallel spins. The list leaves out further states, from +0.3 up.", "In its magnetic order, a distortion strains the crystal by up to 0.5% and shifts atoms by up to 0.03 Å, which is averaged out in the structure that is given. Before that averaging, half of Ru2 has 6 O at 1.91 to 2.08 Å and half has 6 O at 1.91 to 2.05 Å; half of Ru1 has 6 O at 1.91 to 2.05 Å and half has 6 O (1 at 1.91, 3 at 1.95 and 2 at 2.07 Å).", "The electrons with a U may settle in several states, and this is the lowest that a search found in this cell.", "The crystal comes out as a metal with its U, which suits insulators: a U favours moments, and an order of charges or orbitals that would open a gap can be missed.", "The ground state leaves out spin–orbit coupling, which is strong on Ru, and can change or remove the moments, and with them the order and any gap."]}}